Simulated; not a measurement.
{"material": "Au(111) on SiC(110) (zinc blende structure)", "family": "metal films on covalent crystals", "design": {"metal": "Au(111)", "substrate": "SiC(110)"}, "interface": "Au(111) on SiC(110) (zinc blende structure)", "metal_structure": "fcc", "model": "A clean film on a clean face, at 0 K. It is strained to a common cell with at least six of its atoms to a layer, and never to a smaller one or a multiple of that, even where the two lattices match, so it usually meets the face at many different sites. The work of adhesion is the work to part them, or twice the metal's surface energy if that is less. The contact angle follows from it by the Young–Dupré equation.", "method": "r²SCAN+rVV10 with PAW at 450 eV, in the DFT code. The learned potential PET-MAD searched for the face's reconstruction and the film's placing, and DFT relaxed the lowest that it found, with the ceramic's lower half held and the film's outer layers rigid. There is no dipole correction. Each material's crystal and surface energy, and an insulator's band edges, were calculated once beforehand, and aren't among this design's timed runs.", "check_against_measurements": {"summary": "This method failed its check. The work of adhesion was compared with published wetting, mostly read at second hand. Nearly all is of liquid drops, whose works were divided by 0.78, the median ratio of the liquids' measured tensions to the calculated surface energies. On 27 pairs, changes were 0.65 J/m² off, where 0.45 was allowed and predicting none gives 0.61, and the values were 0.7 J/m² too high on average, perhaps because the measured faces were oxidised. Changes of metal on one crystal were 0.44 off, against 0.70, and changes of crystal 0.92, against 0.36. The angle was not scored, and the height and the barrier are unchecked. Only six of the listed crystals were compared, and no film of Sb, Bi or a compound.", "properties": {}}, "warnings": ["A barrier below about 1 eV may be no barrier at all, since r²SCAN's Fermi level stops near its own conduction edge, which lies up to 0.8 eV below HSE06's."], "work_of_adhesion_J_per_m2": 2.24, "work_to_part_J_per_m2": 2.24, "work_to_part_before_sides_relax_J_per_m2": 3.0, "work_to_part_by_PET_MAD_J_per_m2": 1.63, "given_back_as_sides_relax_J_per_m2": {"film": 0.23, "ceramic": 0.53}, "contact_angle_degrees": 34, "metal_surface_energy_J_per_m2": 1.22, "ceramic_surface_energy_mean_of_both_faces_J_per_m2": 3.4, "first_layer_above_highest_ceramic_atom_angstrom": 2.12, "first_layer_to_nearest_ceramic_atom": {"Au–C": {"least_angstrom": 2.19, "mean_angstrom": 2.64, "film_atoms": 13, "film_atoms_near_the_least": 7, "near_means_within_angstrom": 0.35}, "Au–Si": {"least_angstrom": 2.4, "mean_angstrom": 2.67, "film_atoms": 13, "film_atoms_near_the_least": 8, "near_means_within_angstrom": 0.35}}, "in_the_top_angstrom_of_a_cell_of_the_bare_face": "1 C and 1 Si", "area_angstrom2": 93.7, "film_principal_strains": [0.0099, -0.0193], "angle_as_laid_between_film_shortest_in_plane_bond_and_face_shortest_repeat_degrees": 6.7, "k_mesh": [4, 2, 1], "electron_barrier_with_HSE06_edges_eV": 0.61, "ceramic_HSE06_gap_on_its_mesh_eV": 2.22, "barrier_range_over_the_middle_atoms_eV": 0.24, "barrier_definition": "The bulk's HSE06 conduction edge, lined up on the electrostatic potential at the slab's middle atoms, less the slab's r²SCAN+rVV10 Fermi level. The range is the span of those atoms' line-ups. That span is between single sites of a thin, relaxed slab, and isn't the mean's error. In 173 test designs the innermost atoms alone moved the mean by at most about 0.25 eV.", "bulk_HSE06_and_r2SCAN_edges_seconds_on_16_CPUs": 9, "structure_relaxed_by_PET_MAD": {"cell_angstrom": [[-6.154, 4.352, 0.0], [-9.231, -8.703, 0.0], [0.0, 0.0, 28.133]], "elements": ["C", "C", "C", "C", "C", "C", "C", "Si", "Si", "Si", "Si", "Si", "Si", "Si", "C", "C", "C", "C", "C", "C", "C", "Si", "Si", "Si", "Si", "Si", "Si", "Si", "C", "C", "C", "C", "C", "C", "C", "Si", "Si", "Si", "Si", "Si", "Si", "Si", "C", "C", "C", "C", "C", "C", "C", "Si", "Si", "Si", "Si", "Si", "Si", "Si", "C", "C", "C", "C", "C", "C", "C", "Si", "Si", "Si", "Si", "Si", "Si", "Si", "C", "C", "C", "C", "C", "C", "C", "Si", "Si", "Si", "Si", "Si", "Si", "Si", "Au", "Au", "Au", "Au", "Au", "Au", "Au", "Au", "Au", "Au", "Au", "Au", "Au", "Au", "Au", "Au", "Au", "Au", "Au", "Au", "Au", "Au", "Au", "Au", "Au", "Au", "Au", "Au", "Au", "Au", "Au", "Au", "Au", "Au", "Au", "Au", "Au", "Au", "Au", "Au", "Au", "Au", "Au", "Au", "Au", "Au", "Au", "Au", "Au", "Au", "Au", "Au"], "positions_angstrom": [[-10.763, -1.049, 5.5], [-7.686, -1.049, 5.5], [-1.532, -1.049, 5.5], [-4.609, -1.049, 5.5], [-13.84, -5.4, 5.5], [-10.763, -5.4, 5.5], [-7.686, -5.4, 5.5], [-12.301, -4.551, 5.724], [-9.224, -4.551, 5.724], [-9.224, -0.199, 5.724], [-6.147, -4.551, 5.724], [-6.147, -0.199, 5.724], [-3.07, -0.199, 5.724], [-6.147, 4.153, 5.724], [-12.304, -3.229, 7.006], [-9.228, -3.229, 7.006], [-9.228, 1.123, 7.006], [-6.15, -3.229, 7.006], [-6.15, 1.123, 7.006], [-3.073, 1.123, 7.006], [-9.228, -7.581, 7.006], [-10.766, -2.166, 6.974], [-7.689, -2.166, 6.974], [-7.689, 2.186, 6.974], [-4.612, -2.166, 6.974], [-4.612, 2.186, 6.974], [-10.766, -6.517, 6.974], [-7.689, -6.517, 6.974], [-10.77, -1.088, 8.569], [-7.693, -1.088, 8.569], [-1.539, -1.088, 8.569], [-4.616, -1.088, 8.569], [-4.616, 3.264, 8.569], [-10.77, -5.44, 8.569], [-7.693, -5.44, 8.569], [-12.308, -4.352, 8.569], [-9.231, -4.352, 8.569], [-9.231, -0.0, 8.569], [-6.154, -4.352, 8.569], [-6.154, -0.0, 8.569], [-3.077, -0.0, 8.569], [0.0, 0.0, 8.569], [-12.307, -3.271, 10.118], [-9.24, -3.264, 10.114], [-9.238, 1.093, 10.103], [-6.167, -3.259, 10.109], [-6.152, 1.097, 10.08], [-3.062, 1.088, 10.084], [-9.22, -7.626, 10.112], [-10.776, -2.171, 10.114], [-7.707, -2.171, 10.106], [-7.69, 2.166, 10.093], [-4.624, -2.182, 10.086], [-4.604, 2.168, 10.101], [-10.756, -6.532, 10.107], [-7.688, -6.527, 10.114], [-10.789, -1.05, 11.658], [-7.722, -1.038, 11.633], [-1.508, -1.109, 11.643], [-4.623, -1.051, 11.582], [-13.821, -5.469, 11.675], [-10.759, -5.447, 11.67], [-7.694, -5.42, 11.666], [-12.295, -4.381, 11.68], [-9.234, -4.36, 11.683], [-9.262, 0.024, 11.681], [-6.17, -4.334, 11.689], [-6.166, -0.002, 11.605], [-3.054, -0.037, 11.598], [-9.204, -8.745, 11.661], [-12.302, -3.244, 13.137], [-9.249, -3.206, 13.134], [-9.289, 1.206, 13.132], [-6.189, -3.15, 13.13], [-6.136, 1.069, 13.121], [-3.031, 1.029, 13.094], [-9.199, -7.63, 13.13], [-10.788, -2.215, 13.123], [-7.735, -2.17, 13.122], [-7.701, 2.113, 13.156], [-4.667, -2.128, 13.097], [-4.57, 2.042, 13.137], [-10.742, -6.644, 13.12], [-7.685, -6.601, 13.124], [-18.133, -4.674, 14.805], [-20.892, -4.721, 14.803], [-13.83, -1.519, 15.434], [-16.83, -1.731, 15.47], [-19.669, -1.944, 15.514], [-16.273, -6.679, 15.603], [-9.649, 1.171, 15.361], [-12.47, 0.955, 15.345], [-15.452, 0.664, 15.31], [-12.288, -3.84, 15.298], [-15.303, -4.073, 15.22], [-8.046, -1.113, 15.338], [-10.896, -1.334, 15.394], [-16.308, -5.092, 17.854], [-19.108, -5.508, 17.475], [-12.271, -2.16, 17.861], [-15.158, -2.482, 17.839], [-18.028, -2.847, 17.824], [-20.809, -3.225, 17.821], [-8.239, 0.795, 17.865], [-11.051, 0.499, 17.804], [-13.908, 0.181, 17.799], [-16.772, -0.123, 17.818], [-13.464, -4.77, 17.857], [-12.662, 2.825, 17.749], [-9.389, -1.861, 17.86], [-14.765, -5.843, 20.266], [-17.605, -6.178, 20.266], [-10.741, -2.83, 20.266], [-13.582, -3.165, 20.266], [-16.422, -3.5, 20.266], [-19.262, -3.835, 20.266], [-6.717, 0.182, 20.266], [-9.558, -0.152, 20.266], [-12.398, -0.487, 20.266], [-15.238, -0.822, 20.266], [-18.079, -1.157, 20.266], [-11.214, 2.191, 20.266], [-14.055, 1.856, 20.266], [-17.763, -4.504, 22.633], [-20.604, -4.839, 22.633], [-13.739, -1.492, 22.633], [-16.58, -1.826, 22.633], [-19.42, -2.161, 22.633], [-16.106, -6.847, 22.633], [-9.715, 1.521, 22.633], [-12.556, 1.186, 22.633], [-15.396, 0.852, 22.633], [-12.082, -3.835, 22.633], [-14.923, -4.169, 22.633], [-8.058, -0.822, 22.633], [-10.899, -1.157, 22.633]]}, "structure_relaxed_by_DFT": {"cell_angstrom": [[-6.154, 4.352, 0.0], [-9.231, -8.703, 0.0], [0.0, 0.0, 28.133]], "elements": ["C", "C", "C", "C", "C", "C", "C", "Si", "Si", "Si", "Si", "Si", "Si", "Si", "C", "C", "C", "C", "C", "C", "C", "Si", "Si", "Si", "Si", "Si", "Si", "Si", "C", "C", "C", "C", "C", "C", "C", "Si", "Si", "Si", "Si", "Si", "Si", "Si", "C", "C", "C", "C", "C", "C", "C", "Si", "Si", "Si", "Si", "Si", "Si", "Si", "C", "C", "C", "C", "C", "C", "C", "Si", "Si", "Si", "Si", "Si", "Si", "Si", "C", "C", "C", "C", "C", "C", "C", "Si", "Si", "Si", "Si", "Si", "Si", "Si", "Au", "Au", "Au", "Au", "Au", "Au", "Au", "Au", "Au", "Au", "Au", "Au", "Au", "Au", "Au", "Au", "Au", "Au", "Au", "Au", "Au", "Au", "Au", "Au", "Au", "Au", "Au", "Au", "Au", "Au", "Au", "Au", "Au", "Au", "Au", "Au", "Au", "Au", "Au", "Au", "Au", "Au", "Au", "Au", "Au", "Au", "Au", "Au", "Au", "Au", "Au", "Au"], "positions_angstrom": [[-10.763, -1.049, 5.5], [-7.686, -1.049, 5.5], [-1.532, -1.049, 5.5], [-4.609, -1.049, 5.5], [-13.84, -5.4, 5.5], [-10.763, -5.4, 5.5], [-7.686, -5.4, 5.5], [-12.301, -4.551, 5.724], [-9.224, -4.551, 5.724], [-9.224, -0.199, 5.724], [-6.147, -4.551, 5.724], [-6.147, -0.199, 5.724], [-3.07, -0.199, 5.724], [-6.147, 4.153, 5.724], [-12.304, -3.229, 7.006], [-9.228, -3.229, 7.006], [-9.228, 1.123, 7.006], [-6.15, -3.229, 7.006], [-6.15, 1.123, 7.006], [-3.073, 1.123, 7.006], [-9.228, -7.581, 7.006], [-10.766, -2.166, 6.974], [-7.689, -2.166, 6.974], [-7.689, 2.186, 6.974], [-4.612, -2.166, 6.974], [-4.612, 2.186, 6.974], [-10.766, -6.517, 6.974], [-7.689, -6.517, 6.974], [-10.77, -1.088, 8.569], [-7.693, -1.088, 8.569], [-1.539, -1.088, 8.569], [-4.616, -1.088, 8.569], [-4.616, 3.264, 8.569], [-10.77, -5.44, 8.569], [-7.693, -5.44, 8.569], [-12.308, -4.352, 8.569], [-9.231, -4.352, 8.569], [-9.231, 0.0, 8.569], [-6.154, -4.352, 8.569], [-6.154, 0.0, 8.569], [-3.077, 0.0, 8.569], [0.0, 0.0, 8.569], [-12.307, -3.265, 10.112], [-9.24, -3.259, 10.11], [-9.237, 1.099, 10.099], [-6.166, -3.253, 10.105], [-6.153, 1.102, 10.076], [-3.064, 1.095, 10.08], [-9.22, -7.619, 10.108], [-10.775, -2.168, 10.11], [-7.706, -2.167, 10.104], [-7.69, 2.17, 10.09], [-4.623, -2.177, 10.084], [-4.606, 2.172, 10.098], [-10.758, -6.529, 10.103], [-7.687, -6.524, 10.11], [-10.787, -1.043, 11.651], [-7.72, -1.032, 11.626], [-1.511, -1.102, 11.631], [-4.623, -1.046, 11.574], [-13.825, -5.463, 11.669], [-10.764, -5.442, 11.664], [-7.695, -5.412, 11.656], [-12.3, -4.379, 11.666], [-9.236, -4.358, 11.669], [-9.261, 0.03, 11.673], [-6.169, -4.329, 11.679], [-6.165, 0.001, 11.6], [-3.058, -0.034, 11.589], [-9.209, -8.741, 11.65], [-12.306, -3.225, 13.104], [-9.247, -3.194, 13.103], [-9.287, 1.216, 13.111], [-6.184, -3.14, 13.106], [-6.138, 1.081, 13.1], [-3.035, 1.035, 13.078], [-9.206, -7.611, 13.106], [-10.786, -2.212, 13.105], [-7.73, -2.166, 13.11], [-7.7, 2.123, 13.141], [-4.665, -2.112, 13.096], [-4.579, 2.049, 13.13], [-10.752, -6.635, 13.113], [-7.69, -6.591, 13.108], [-18.154, -4.672, 14.779], [-20.883, -4.701, 14.803], [-13.843, -1.517, 15.401], [-16.852, -1.733, 15.446], [-19.683, -1.949, 15.493], [-16.288, -6.687, 15.57], [-9.665, 1.175, 15.318], [-12.485, 0.963, 15.297], [-15.47, 0.668, 15.25], [-12.323, -3.839, 15.225], [-15.347, -4.077, 15.153], [-8.054, -1.096, 15.288], [-10.905, -1.334, 15.357], [-16.3, -5.055, 17.772], [-19.1, -5.48, 17.349], [-12.283, -2.128, 17.766], [-15.174, -2.453, 17.75], [-18.046, -2.827, 17.751], [-20.819, -3.212, 17.757], [-8.251, 0.818, 17.8], [-11.066, 0.535, 17.741], [-13.918, 0.223, 17.714], [-16.769, -0.077, 17.732], [-13.454, -4.726, 17.773], [-12.655, 2.855, 17.653], [-9.395, -1.823, 17.763], [-14.763, -5.84, 20.116], [-17.603, -6.174, 20.116], [-10.739, -2.827, 20.116], [-13.58, -3.162, 20.116], [-16.42, -3.496, 20.116], [-19.26, -3.831, 20.116], [-6.715, 0.186, 20.116], [-9.556, -0.149, 20.116], [-12.396, -0.484, 20.116], [-15.236, -0.818, 20.116], [-18.077, -1.153, 20.116], [-11.212, 2.194, 20.116], [-14.053, 1.86, 20.116], [-17.761, -4.5, 22.483], [-20.602, -4.835, 22.483], [-13.737, -1.488, 22.483], [-16.578, -1.823, 22.483], [-19.418, -2.157, 22.483], [-16.104, -6.844, 22.483], [-9.713, 1.525, 22.483], [-12.554, 1.19, 22.483], [-15.394, 0.855, 22.483], [-12.08, -3.831, 22.483], [-14.921, -4.166, 22.483], [-8.056, -0.818, 22.483], [-10.897, -1.153, 22.483]]}, "run_times": ["search of a film's placings with PET-MAD (136 atoms): 113 s on 16 vCPUs (AMD EPYC).", "r²SCAN+rVV10 relaxation of a slab, 5 runs (52 to 136 atoms): 60 to 600 s each on 16 vCPUs (AMD EPYC, Intel Xeon).", "r²SCAN+rVV10 levels of a slab (136 atoms): 106 s on 16 vCPUs (Intel Xeon)."]}